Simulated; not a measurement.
{"material": "amorphous Si₉₅Ca₅ oxynitride with 90% N", "family": "silicate glasses and oxynitrides", "design": {"base": "Si", "second": "Ca", "second_percent": 5, "third": null, "third_percent": 0, "fourth": null, "fourth_percent": 0, "nitrogen": 90}, "nominal_atomic_percent": {"Ca": 2.13, "N": 51.62, "O": 5.74, "Si": 40.51}, "method": "One cell of this glass, which learned potentials quenched from the melt and DFT then relaxed. One cell's values scatter about the glass's. Springs kept the hot anions from pairing. So fast a quench leaves more disorder than a real glass has, and the composition may really crystallise or unmix. VASP then calculated the cells in r²SCAN+rVV10 at one k-point, without spin. A cell counts as relaxed if no force is over 0.15 eV/Å. A learned potential proposes how the ions follow a strain or a field, and directions in which it slides are pinned. That can leave one cell's modulus a fifth too high. The moduli are Voigt's averages, an upper bound. Neighbours are counted within 1.32 times the cation's usual distance to its three nearest anions, and their means are over the cations. The mean bond length averages each kind of bond's median. The formation energy is from the elements' crystals and molecules, whose runs had their own cutoff and k-meshes, with no correction. The electrons' responses are plain r²SCAN's. The spectrum is of independent electrons on a finer mesh, with the empty bands raised by HSE06's shift. Tauc's line is fitted where α is 30,000 to 200,000 per cm, and no gap is given where it ends well below the cells' lowest transitions. The index is at 633 nm, from ε∞ in a finite field, with that spectrum's dispersion.", "check_against_measurements": {"summary": "Against measurements on dense films and bulk glasses of oxides and oxynitrides, this method's mean error, and its root-mean-square error in a change, were: density 1% low and 5% (45 cases); Young's modulus 18% low and 21% (29 cases); index 1% high and 3% (34 cases); dielectric constant κ 3% low and 37% (76 cases); Tauc gap 13% low and 23% (31 cases, and 1 with no value). Over amorphous materials of all sorts, they were 1% high and 2% for 50 bond lengths, and 1% high and 13% for 53 coordination numbers. No formation energy or thermal conductivity was compared.", "properties": {"density": {"bar": "met", "least_change_taken_as_resolved": "12%"}, "Young's modulus": {"bar": "missed, with an error in a change of 21% (23% among films), against a bar of 11% and 64% for predicting no change", "least_change_taken_as_resolved": "26%"}, "refractive index": {"bar": "missed, with an error in a change of 4.1% among films, against a bar of 3.5% and 19% for predicting no change", "least_change_taken_as_resolved": "7%"}, "dielectric constant κ": {"bar": "missed, with an error in a change of 37% (45% among films), against a bar of 15% and 90% for predicting no change", "least_change_taken_as_resolved": "45%"}, "Tauc gap": {"bar": "missed, with an error in a change of 23%, against a bar of 9% and 39% for predicting no change", "least_change_taken_as_resolved": "26%"}, "mean bond length": {"bar": "missed, with an error in a change of 2.7% among films, against a bar of 2% and 22% for predicting no change", "least_change_taken_as_resolved": "4%"}, "mean coordination number": {"bar": "missed, with an error in a change of 13% (15% among films), against a bar of 10% and 69% for predicting no change", "least_change_taken_as_resolved": "17%"}}}, "atoms_in_the_cell": {"Ca": 2, "N": 52, "O": 6, "Si": 41}, "density_g_per_cm3": 2.876, "youngs_modulus_gpa": 212.461, "mean_coordination": 4.163, "mean_bond_length_angstrom": 1.805, "formation_energy_ev_per_atom": -1.262, "static_dielectric_constant": 7.925, "refractive_index": 1.959, "tauc_gap_ev": 4.441, "bulk_modulus_gpa": 141.584, "shear_modulus_gpa": 84.991, "electronic_dielectric_constant": 3.733, "hse06_gap_between_levels_at_gamma_ev": 4.168, "failures": [], "structure_from_the_learned_potential": {"cubic_cell_side_angstrom": 10.605, "positions_angstrom": {"Ca": [[4.914, 6.54, 2.254], [8.506, 8.171, 3.193]], "N": [[8.43, 8.155, 0.857], [4.511, 10.392, 2.074], [2.224, 4.083, 10.137], [4.111, 10.332, 9.876], [8.492, 2.649, 1.354], [3.568, 1.495, 5.911], [0.727, 3.211, 1.749], [5.246, 8.004, 8.542], [10.418, 0.673, 1.16], [3.174, 1.901, 0.843], [7.033, 3.403, 5.853], [9.782, 4.377, 5.442], [8.738, 4.888, 8.084], [1.513, 1.299, 9.517], [9.834, 7.14, 9.344], [6.186, 4.511, 2.073], [4.698, 4.464, 4.508], [0.713, 8.571, 7.496], [2.199, 1.349, 3.304], [6.915, 10.219, 9.671], [7.429, 0.007, 1.989], [8.187, 2.068, 8.304], [0.889, 0.541, 5.624], [5.129, 1.992, 2.958], [5.724, 8.402, 0.503], [4.532, 7.937, 5.207], [3.063, 7.144, 6.896], [10.192, 3.265, 9.878], [5.691, 10.489, 4.513], [9.619, 9.505, 5.35], [8.52, 7.242, 7.047], [7.134, 6.397, 9.666], [6.273, 5.89, 6.751], [2.062, 6.887, 9.524], [4.656, 9.803, 7.134], [2.533, 6.186, 4.037], [1.882, 3.554, 5.186], [1.588, 8.383, 4.69], [5.764, 1.469, 7.02], [8.674, 1.686, 5.541], [9.688, 10.314, 9.206], [8.902, 5.153, 0.979], [7.732, 6.105, 4.312], [0.99, 9.206, 10.262], [7.776, 10.427, 7.176], [10.255, 6.571, 3.609], [4.512, 5.89, 10.449], [7.059, 8.416, 5.485], [0.388, 3.16, 7.603], [0.696, 5.834, 7.152], [9.891, 1.198, 3.396], [3.333, 4.066, 2.469]], "O": [[6.142, 8.229, 3.027], [8.608, 3.958, 3.447], [3.758, 2.184, 8.715], [3.231, 8.326, 1.006], [1.22, 7.278, 1.739], [4.571, 3.955, 7.084]], "Si": [[3.023, 5.554, 9.94], [0.664, 1.572, 2.433], [0.371, 0.215, 10.248], [9.345, 3.309, 8.413], [2.926, 7.407, 5.183], [7.369, 6.778, 5.731], [5.786, 8.774, 4.462], [7.762, 4.135, 1.909], [5.914, 0.441, 2.874], [5.377, 9.757, 8.763], [8.864, 1.072, 1.939], [10.448, 8.763, 9.038], [8.627, 6.698, 0.021], [0.693, 9.348, 5.844], [4.345, 2.367, 7.227], [2.963, 4.525, 4.152], [2.107, 1.691, 5.07], [5.678, 4.432, 5.951], [4.376, 9.425, 0.717], [9.856, 3.642, 0.845], [1.098, 2.959, 9.184], [9.256, 5.46, 4.198], [8.293, 9.075, 6.396], [5.05, 3.689, 2.948], [1.161, 7.106, 3.408], [1.801, 7.937, 0.352], [0.65, 4.233, 6.294], [7.235, 9.306, 0.573], [9.77, 6.259, 7.83], [2.371, 3.406, 1.182], [4.505, 8.096, 6.995], [1.67, 7.111, 7.807], [3.664, 1.259, 2.337], [7.376, 5.926, 8.072], [4.936, 0.404, 5.965], [9.865, 0.627, 4.997], [8.181, 0.335, 8.716], [8.503, 3.299, 5.036], [7.413, 1.767, 6.744], [3.207, 1.18, 9.87], [5.585, 7.097, 9.939]]}}, "structure_relaxed_by_dft": {"cubic_cell_side_angstrom": 10.588, "positions_angstrom": {"Ca": [[4.915, 6.544, 2.273], [8.479, 8.16, 3.199]], "N": [[8.416, 8.137, 0.864], [4.514, 10.385, 2.078], [2.219, 4.067, 10.114], [4.109, 10.317, 9.866], [8.477, 2.643, 1.344], [3.565, 1.497, 5.908], [0.734, 3.217, 1.751], [5.233, 7.978, 8.535], [10.408, 0.695, 1.153], [3.168, 1.892, 0.847], [7.004, 3.392, 5.838], [9.771, 4.345, 5.404], [8.723, 4.878, 8.046], [1.515, 1.283, 9.498], [9.813, 7.125, 9.319], [6.175, 4.521, 2.038], [4.698, 4.478, 4.484], [0.714, 8.557, 7.482], [2.2, 1.345, 3.307], [6.905, 10.194, 9.658], [7.429, 0.009, 1.987], [8.184, 2.063, 8.295], [0.887, 0.546, 5.618], [5.141, 2.002, 2.941], [5.715, 8.383, 0.511], [4.525, 7.918, 5.194], [3.063, 7.118, 6.881], [10.18, 3.256, 9.864], [5.693, 10.488, 4.517], [9.604, 9.489, 5.337], [8.511, 7.233, 7.022], [7.124, 6.378, 9.657], [6.255, 5.884, 6.74], [2.059, 6.874, 9.506], [4.674, 9.767, 7.113], [2.514, 6.171, 4.03], [1.885, 3.547, 5.168], [1.583, 8.372, 4.677], [5.748, 1.472, 7.036], [8.628, 1.664, 5.514], [9.669, 10.29, 9.2], [8.895, 5.145, 0.972], [7.707, 6.09, 4.301], [0.982, 9.185, 10.26], [7.758, 10.404, 7.174], [10.218, 6.582, 3.614], [4.495, 5.89, 10.467], [7.04, 8.404, 5.48], [0.393, 3.16, 7.59], [0.695, 5.823, 7.118], [9.886, 1.202, 3.396], [3.336, 4.058, 2.459]], "O": [[6.133, 8.239, 3.022], [8.559, 3.95, 3.433], [3.746, 2.197, 8.711], [3.209, 8.336, 1.033], [1.232, 7.21, 1.729], [4.549, 3.96, 7.064]], "Si": [[3.025, 5.535, 9.91], [0.673, 1.579, 2.434], [0.372, 0.212, 10.231], [9.335, 3.308, 8.401], [2.921, 7.391, 5.171], [7.349, 6.77, 5.718], [5.771, 8.776, 4.462], [7.745, 4.128, 1.882], [5.916, 0.444, 2.875], [5.371, 9.738, 8.75], [8.859, 1.073, 1.939], [10.432, 8.742, 9.028], [8.622, 6.684, 0.023], [0.692, 9.337, 5.839], [4.331, 2.373, 7.224], [2.963, 4.518, 4.133], [2.104, 1.696, 5.068], [5.662, 4.435, 5.933], [4.372, 9.411, 0.727], [9.851, 3.639, 0.845], [1.104, 2.946, 9.168], [9.233, 5.446, 4.186], [8.279, 9.057, 6.385], [5.053, 3.694, 2.925], [1.149, 7.092, 3.401], [1.801, 7.909, 0.352], [0.648, 4.223, 6.272], [7.223, 9.29, 0.575], [9.757, 6.247, 7.801], [2.371, 3.405, 1.173], [4.505, 8.066, 6.985], [1.67, 7.094, 7.792], [3.663, 1.264, 2.341], [7.359, 5.91, 8.061], [4.93, 0.407, 5.969], [9.847, 0.629, 4.994], [8.168, 0.333, 8.71], [8.473, 3.279, 5.018], [7.395, 1.759, 6.745], [3.201, 1.176, 9.859], [5.575, 7.08, 9.937]]}}, "run_times": ["melt and quench on the learned potential PET-MAD-S 1.6 (with VASP's single points, to correct its pressure), 6 runs (100 to 101 atoms): 6,797 to 10,748 s each on 4 vCPUs (AMD EPYC).", "r²SCAN+rVV10 relaxation in VASP, 6 runs (100 to 101 atoms): 182 to 859 s each on 16 vCPUs (AMD EPYC, Intel Xeon).", "r²SCAN response to a field in VASP, 4 runs (100 to 101 atoms): 557 to 1,115 s each on 16 vCPUs (AMD EPYC, Intel Xeon).", "r²SCAN+rVV10 force constants in VASP, 4 runs (100 to 101 atoms): 381 to 672 s each on 16 vCPUs (AMD EPYC).", "r²SCAN+rVV10 elastic constants in VASP, 6 runs (100 to 101 atoms): 504 to 815 s each on 16 vCPUs (AMD EPYC, Intel Xeon).", "HSE06 levels in VASP, 4 runs (100 to 101 atoms): 92 to 156 s each on 16 vCPUs (AMD EPYC, Intel Xeon).", "r²SCAN optical spectrum in VASP, 4 runs (100 to 101 atoms): 323 to 648 s each on 16 vCPUs (AMD EPYC, Intel Xeon)."]}